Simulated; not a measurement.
{"formula": "C15H16O4", "space_group": "P2_1", "property": "electric field gradients and quadrupole couplings", "method": {"name": "r²SCAN+rVV10", "program": "dft", "known_error": "In our tests on 74 crystals, 83 quadrupole couplings of various elements lay typically 10% from the measured ones, and within 25% four times in five, though small ones can be far off."}, "notes": ["The gradients are for atoms at rest. Vzz is the tensor's principal value of largest size. A coupling is the size of eQVzz/h, for the isotope's tabulated quadrupole moment Q (Stone, IAEA, INDC(NDS)-0833, 2021). A site's number counts its element's sites in the structure's order.", "Our tests had no ²H. Where water or a CH₃, NH₃ or NH₄ group turns, a measured coupling is an average, and can be far smaller.", "The remaining notes are on the crystal's structure and ground state.", "In a crystal of molecules, the gap in r²SCAN+rVV10 was typically 35 to 45% narrower than by G₀W₀ in our tests."], "caution": "Some of these results are doubtful; see the notes after them.", "structure": {"cell": {"a": 4.849, "b": 8.444, "c": 15.434, "beta": 93.68}, "sites": [["C", "2a", 0.013, -0.004, 0.3684], ["C", "2a", 0.0171, 0.3282, 0.1515], ["C", "2a", 0.0305, 1, 0.8253], ["C", "2a", 0.0803, 0.5126, 0.5484], ["C", "2a", 0.0821, 0.117, 0.8953], ["C", "2a", 0.1084, 0.2537, 0.2947], ["C", "2a", 0.1049, 0.3793, 0.686], ["C", "2a", 0.2304, 0.1045, 0.3371], ["C", "2a", 0.2601, 0.426, 0.182], ["C", "2a", 0.2878, 0.4148, 0.5205], ["C", "2a", 0.3134, 0.2819, 0.6586], ["C", "2a", 0.3319, 0.3702, 0.2713], ["C", "2a", 0.3671, 0.3373, 0.9388], ["C", "2a", 0.405, 0.2992, 0.5756], ["C", "2a", 0.4578, 0.9541, 0.1068], ["H", "2a", 0.0276, 0.8124, 0.6609], ["H", "2a", 0.0189, 0.7861, 0.9146], ["H", "2a", -0.0114, 0.6025, 0.5052], ["H", "2a", 0.0338, 0.366, 0.7508], ["H", "2a", 0.1332, 0.0208, 0.7661], ["H", "2a", 0.18, 0.3919, 0.9604], ["H", "2a", 0.3556, 0.0441, 0.2909], ["H", "2a", 0.2815, 0.8953, 0.1335], ["H", "2a", 0.3702, 0.1436, 0.3912], ["H", "2a", 0.362, 0.4291, 0.4562], ["H", "2a", 0.4107, 0.4743, 0.1407], ["H", "2a", 0.406, 0.1932, 0.702], ["H", "2a", 0.3771, 0.0431, 0.0607], ["H", "2a", 0.4213, 0.5136, 0.8408], ["H", "2a", 0.4806, 0.2817, 0.9943], ["H", "2a", 0.4313, 0.7242, 0.4459], ["O", "2a", 0.0433, 0.6254, 0.0391], ["O", "2a", 0.0473, 0.7178, 0.7854], ["O", "2a", 0.2899, 0.2129, 0.8767], ["O", "2a", 0.4694, 0.9068, 0.6814]], "relaxed_in": "r²SCAN+rVV10", "starting_structure": "a measured one from the Crystallography Open Database"}, "values": {"sites": {"C1": {"Vzz_1e21_V_per_m2": 2.78, "asymmetry": 0.43}, "C2": {"Vzz_1e21_V_per_m2": 3.39, "asymmetry": 0.26}, "C3": {"Vzz_1e21_V_per_m2": 2.36, "asymmetry": 0.21}, "C4": {"Vzz_1e21_V_per_m2": 2.8, "asymmetry": 0.16}, "C5": {"Vzz_1e21_V_per_m2": -3.28, "asymmetry": 0.96}, "C6": {"Vzz_1e21_V_per_m2": 3.96, "asymmetry": 0.21}, "C7": {"Vzz_1e21_V_per_m2": 2.72, "asymmetry": 0.25}, "C8": {"Vzz_1e21_V_per_m2": 1.11, "asymmetry": 0.9}, "C9": {"Vzz_1e21_V_per_m2": 2.14, "asymmetry": 0.23}, "C10": {"Vzz_1e21_V_per_m2": 3.1, "asymmetry": 0.06}, "C11": {"Vzz_1e21_V_per_m2": 3.06, "asymmetry": 0.1}, "C12": {"Vzz_1e21_V_per_m2": 4.94, "asymmetry": 0.09}, "C13": {"Vzz_1e21_V_per_m2": 5.12, "asymmetry": 0.13}, "C14": {"Vzz_1e21_V_per_m2": 2.88, "asymmetry": 0.16}, "C15": {"Vzz_1e21_V_per_m2": 0.79, "asymmetry": 0.45}, "H1": {"Vzz_1e21_V_per_m2": 2.53, "asymmetry": 0.04, "isotope": "2H", "quadrupole_coupling_size_MHz": 0.175, "highest_NQR_line_MHz": 0.133}, "H2": {"Vzz_1e21_V_per_m2": 2.71, "asymmetry": 0.1, "isotope": "2H", "quadrupole_coupling_size_MHz": 0.187, "highest_NQR_line_MHz": 0.145}, "H3": {"Vzz_1e21_V_per_m2": 2.81, "asymmetry": 0.07, "isotope": "2H", "quadrupole_coupling_size_MHz": 0.194, "highest_NQR_line_MHz": 0.149}, "H4": {"Vzz_1e21_V_per_m2": 2.92, "asymmetry": 0.06, "isotope": "2H", "quadrupole_coupling_size_MHz": 0.202, "highest_NQR_line_MHz": 0.154}, "H5": {"Vzz_1e21_V_per_m2": 2.73, "asymmetry": 0.12, "isotope": "2H", "quadrupole_coupling_size_MHz": 0.189, "highest_NQR_line_MHz": 0.147}, "H6": {"Vzz_1e21_V_per_m2": 2.67, "asymmetry": 0.07, "isotope": "2H", "quadrupole_coupling_size_MHz": 0.185, "highest_NQR_line_MHz": 0.142}, "H7": {"Vzz_1e21_V_per_m2": 2.74, "asymmetry": 0.04, "isotope": "2H", "quadrupole_coupling_size_MHz": 0.189, "highest_NQR_line_MHz": 0.144}, "H8": {"Vzz_1e21_V_per_m2": 2.84, "asymmetry": 0.03, "isotope": "2H", "quadrupole_coupling_size_MHz": 0.196, "highest_NQR_line_MHz": 0.149}, "H9": {"Vzz_1e21_V_per_m2": 2.71, "asymmetry": 0.02, "isotope": "2H", "quadrupole_coupling_size_MHz": 0.188, "highest_NQR_line_MHz": 0.142}, "H10": {"Vzz_1e21_V_per_m2": 2.8, "asymmetry": 0.05, "isotope": "2H", "quadrupole_coupling_size_MHz": 0.194, "highest_NQR_line_MHz": 0.148}, "H11": {"Vzz_1e21_V_per_m2": 2.93, "asymmetry": 0.06, "isotope": "2H", "quadrupole_coupling_size_MHz": 0.202, "highest_NQR_line_MHz": 0.155}, "H12": {"Vzz_1e21_V_per_m2": 2.91, "asymmetry": 0.06, "isotope": "2H", "quadrupole_coupling_size_MHz": 0.201, "highest_NQR_line_MHz": 0.154}, "H13": {"Vzz_1e21_V_per_m2": 2.82, "asymmetry": 0.03, "isotope": "2H", "quadrupole_coupling_size_MHz": 0.195, "highest_NQR_line_MHz": 0.148}, "H14": {"Vzz_1e21_V_per_m2": 2.74, "asymmetry": 0.04, "isotope": "2H", "quadrupole_coupling_size_MHz": 0.189, "highest_NQR_line_MHz": 0.144}, "H15": {"Vzz_1e21_V_per_m2": 2.69, "asymmetry": 0.09, "isotope": "2H", "quadrupole_coupling_size_MHz": 0.186, "highest_NQR_line_MHz": 0.144}, "H16": {"Vzz_1e21_V_per_m2": 2.9, "asymmetry": 0.06, "isotope": "2H", "quadrupole_coupling_size_MHz": 0.201, "highest_NQR_line_MHz": 0.154}, "O1": {"Vzz_1e21_V_per_m2": -14.1, "asymmetry": 0.12, "Vzz_axis": "at 89° to its shortest bond (to C)", "isotope": "17O", "quadrupole_coupling_size_MHz": 8.74, "highest_NQR_line_MHz": 2.62}, "O2": {"Vzz_1e21_V_per_m2": -18.7, "asymmetry": 0.94, "Vzz_axis": "at 88° to its shortest bond (to C)", "isotope": "17O", "quadrupole_coupling_size_MHz": 11.6, "highest_NQR_line_MHz": 3.08}, "O3": {"Vzz_1e21_V_per_m2": 15.1, "asymmetry": 0.34, "Vzz_axis": "at 32° to its shortest bond (to C)", "isotope": "17O", "quadrupole_coupling_size_MHz": 9.35, "highest_NQR_line_MHz": 2.75}, "O4": {"Vzz_1e21_V_per_m2": -17.1, "asymmetry": 0.26, "Vzz_axis": "at 90° to its shortest bond (to C)", "isotope": "17O", "quadrupole_coupling_size_MHz": 10.6, "highest_NQR_line_MHz": 3.14}}}, "ground_state": {"method": "r²SCAN+rVV10", "program": "dft", "energy_above_hull_meV_per_atom": 217, "magnetic_order": "none"}, "notes_on_the_results": {"notes": ["By Löwdin's projections, O2's p orbital along the axis of Vzz holds 1.87 electrons, and the two across it 1.43 each on average; O3's p orbital along the axis of Vzz holds 1.28 electrons, and the two across it 1.70 each on average; O4's p orbital along the axis of Vzz holds 1.83 electrons, and the two across it 1.44 each on average. These counts move charge from anions to cations, so they compare only between sites with like neighbours, and to about 0.03 electron. In our tests such counts followed large changes of a gradient, but not always those of about 10%.", "Where the asymmetry is near 1, Vzz's sign and axis say little.", "The remaining notes are on the crystal's structure and ground state.", "Its volume ends 6% smaller than in the measured structure from which it began. The calculation leaves out thermal and zero-point expansion."]}, "run_times": {"this_property": ["r²SCAN+rVV10 single point with electric field gradients (70 atoms, 72 k-points): 32 s on 16 vCPUs (Intel Xeon).", "r²SCAN+rVV10 single point (70 atoms, 72 k-points): 36 s on 16 vCPUs (AMD EPYC).", "Together these used 18 vCPU-minutes."]}}